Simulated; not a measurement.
{"fragment": "CO", "formula": "CO", "face": "η₂-CuAl(001)", "about": "Part of a network of reactions for the thermal atomic layer deposition of CuAl on itself. The slab was cut from the crystal at rev-vdW-DF2's lattice (a = 12.064, b = 4.085, c = 6.914 Å), and is 11.3 Å thick, with its lowest 70% of atoms held and Al and Cu outermost. That cell is monoclinic, with β = 124.9°. In rev-vdW-DF2 it had the lowest surface energy of 43 endings of 6 low-index faces that aren't polar, each in its smallest cell, at chemical potentials midway between those of the film's equilibria with its two neighbouring solids. In rev-vdW-DF2's tests of this slab with Cl, CO and an adatom, a finer k-mesh than the energies' moved an energy of adsorption by up to 0.02 eV (1.6%), a wider cell (where the site was the same) by 0.01 eV (1.1%), and more held layers by 0.05 eV (3.6%), where the percentages are of those energies' mean size. The film is taken to be this form of the crystal, though it may grow in another, or be amorphous.", "method": "Plane-wave PAW DFT. rev-vdW-DF2 made the structures and vibrations, from starts that learned potentials proposed, and r²SCAN+rVV10, optB88-vdW and RPBE are single points on those structures. optB88-vdW is close kin to rev-vdW-DF2, so their agreement shows little, and RPBE has no dispersion, so it binds large fragments too weakly. A star marks what is adsorbed. Each fragment is alone in its cell on a clean face, where a film that grows is crowded and rough. Energies are electronic, with no zero-point energy unless they say so. The slab is Al60Cu55, with its lowest 80 atoms held, in a cell of 1.23 nm² by 27.5 Å, with a dipole correction. Its k-mesh is 2×2 shifted for structures and 3×3 shifted for energies, which are extrapolated from a Gaussian smearing of 0.2 eV. Each energy had a search for lower electronic states. rev-vdW-DF2's also tested for a magnet, and the other methods have spin only where it found one. Free molecules and solids were relaxed in rev-vdW-DF2 too, in cells and meshes of their own, and each method has one cutoff for them and the slab. Atoms count as bonded within 1.22 times the sum of their covalent radii plus 0.1 Å, and hollows of different stacking aren't told apart. Wavenumbers are with the slab held still, so by the reduced mass the stretch of a bond to one of its atoms is too low, by up to about half where that atom is much the lighter.", "search": "The learned potential PET-MAD relaxed 40 starts, which were made by docking it at random sites. It then tried 16 changes to the lowest. Another learned potential relaxed 48 more starts. DFT relaxed 5 of the proposed structures.", "known_errors": ["Against 9 binding energies of H, O and small molecules on Ru, Rh and Ir, derived from measurements, the mean absolute error was 0.33 eV (29% of the mean size) in rev-vdW-DF2, 0.49 (43%) in r²SCAN+rVV10, 0.33 (29%) in optB88-vdW and 0.29 (25%) in RPBE. In rev-vdW-DF2, all of them were too strong. RPBE's error is mostly that of NH₃ and two alkanes, which it binds too weakly or not at all. In rev-vdW-DF2, 7 differences between them of over 0.2 eV (0.61 on average) were 25% off, and 100% had the right sign. So rev-vdW-DF2 missed our pass mark (0.2 eV and 25%, with differences under 50% off and 85% right in sign). Trends between faces are barely tested. No measured case had a halogen, a precursor or a large ligand, or was on Mo or a compound.", "A random 75 early fragments were searched again, about three times as hard and from another seed. In rev-vdW-DF2 that found a state over 0.1 eV lower (3% of a mean formation energy) in 6 of them, by at most 0.8 eV. The larger ones among them had had about 50 to 65 starts on PET-MAD, where later ones have 112."], "adsorption_energy_eV": {"reaction": "CO(g) → CO*", "rev-vdW-DF2": -0.77, "r²SCAN+rVV10": -0.79, "optB88-vdW": -0.8, "RPBE": -0.46, "range": "0.34 eV, 48% of their mean size (0.03 eV without RPBE)", "signs": "agree"}, "formation_energy_eV": {"reaction": "CH4(g) + H2O(g) → CO* + 3 H2(g)", "rev-vdW-DF2": 1.99, "r²SCAN+rVV10": 2.28, "optB88-vdW": 1.83, "RPBE": 2.26, "range": "0.45 eV, 22% of their mean size (0.45 eV without RPBE)", "signs": "agree"}, "desorption": {"about": "Whole, by detailed balance with an ideal gas, assuming that every collision sticks with no barrier, on 15 sites a nm². It may react sooner. The adsorbate's atoms vibrate harmonically on a rigid slab, with imaginary modes and those under 50 cm⁻¹ raised to that, which understates the entropy of what is loosely bound.", "°C": [200, 300, 400], "rev-vdW-DF2_zero_point_change_on_adsorbing_eV": 0.05, "free_energy_of_adsorption_at_10_Pa_eV": {"rev-vdW-DF2": [0.33, 0.55, 0.76], "r²SCAN+rVV10": [0.3, 0.52, 0.74], "optB88-vdW": [0.3, 0.51, 0.73], "RPBE": [0.64, 0.86, 1.07]}, "log10_rate_constant_per_s": {"rev-vdW-DF2": [7.7, 8.9, 9.8], "r²SCAN+rVV10": [7.4, 8.7, 9.6], "optB88-vdW": [7.3, 8.7, 9.6], "RPBE": [11.0, 11.7, 12.1], "range": [3.7, 3.0, 2.5], "range_without_RPBE": [0.4, 0.2, 0.2]}}, "in_rev-vdW-DF2": {"bonded": "C to 1 Al", "bonds_to_the_slab_Å": {"C1–Al(s)": [2.01]}, "own_bonds_Å": {"C1–O2": 1.15}, "bader_charge_e": -0.43, "bader_charges_e": {"C1": 0.65, "O2": -1.08}, "work_function_eV": {"clean": 4.09, "with_it": 4.16}, "largest_move_of_a_slab_atom_Å": 0.21, "wavenumbers_cm-1": "37 46 276 292 311 1973", "poses_and_their_eV_above_it_on_the_structures_mesh": [["C to 1 Al", 0.0], ["C to 1 Al", 0.06], ["C to 1 Cu", 0.11]], "structure_Å": "C1 0.00 0.00 1.92; O2 -0.12 -0.21 3.04; Al(s) 0.31 0.53 0.00"}, "run_times": ["a search for a fragment's poses with the learned potential PET-MAD (117 atoms): 279 s on 16 vCPUs (AMD EPYC).", "relaxations with a learned potential, and not DFT (117 atoms): 7 s on one shared H100.", "rev-vdW-DF2 relaxation of a slab, 6 runs (115 to 117 atoms): 109 to 282 s each on 16 vCPUs (AMD EPYC, Intel Xeon).", "rev-vdW-DF2 single point on a slab, with a search for lower electronic states, 3 runs (115 to 117 atoms): 61 to 696 s each on 16 vCPUs (Intel Xeon).", "r²SCAN+rVV10 single point on a slab, with a search for lower electronic states, 2 runs (115 to 117 atoms): 171 to 221 s each on 16 vCPUs (AMD EPYC).", "optB88-vdW single point on a slab, with a search for lower electronic states, 2 runs (115 to 117 atoms): 62 to 266 s each on 16 vCPUs (AMD EPYC, Intel Xeon).", "RPBE single point on a slab, with a search for lower electronic states, 2 runs (115 to 117 atoms): 43 to 77 s each on 16 vCPUs (AMD EPYC, Intel Xeon).", "rev-vdW-DF2 force constants of an adsorbate by finite differences in the DFT code (117 atoms): 489 s on 16 vCPUs (Intel Xeon)."]}